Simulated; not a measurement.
{"property": "capture of carriers at a defect's level", "host": "Hf₀.₅Zr₀.₅O₂ in hafnia's polar orthorhombic form, with Hf and Zr in alternate (001) planes", "formula": "HfZrO4", "space_group": "Pc", "defect": "Al on a site of Zr next to C on a site of O", "symbol": "Al_Zr–C_O", "level": "(+2/+1)", "lies_on": "site 4 of O's 4 kinds (2 Hf and 2 Zr at a mean 2.19 Å in the crystal)", "method": "Every value is calculated by DFT, and not measured, in our plane-wave PAW DFT code. Each is under its method's name: the screened hybrid HSE06; DD-r²SCAN, which is r²SCAN with a share of 1/ε∞ = 0.205 of unscreened exact exchange; the middle-range hybrid HISS; or plain r²SCAN, whose gap is too narrow. The cell has 144 sites, on r²SCAN's lattice, with one mean-value k-point and smooth cutoffs centred on 510 eV (HSE06 and HISS) and 540 eV (DD-r²SCAN and r²SCAN). Each charge's start came from a search of many sites, shapes and spins in r²SCAN and HSE06, on an earlier build. HSE06 relaxed those starts. To find two states that a downhill path joins, one charge's structure is then given the other charge and relaxed. Each method relaxed both states at those spins, and followed each along the line through the minima, with closed shells kept unpolarised. Lower electronic states were searched for at both minima's structures, and not at the other points. The points take a looser SCF tolerance than the default, which moved a test's energy by under 0.2 meV. Where the carrier leaves its orbital on the defect, the difference of the two curves is extended as a straight line. Levels have Kumagai and Oba's correction (Phys. Rev. B 89, 195205), and count from that method's own band edges. The ions beyond the cell are added, as a second vibration that a point charge displaces, to the relaxation energies, Huang–Rhys factors, light, barriers and cross-sections. Cross-sections follow Alkauskas, Yan and Van de Walle (Phys. Rev. B 90, 075202), on each method's anharmonic curves. All take HSE06's electron–phonon coupling with the bands within 26 meV of the edge, uncorrected for the cell's charge, and a point charge's Sommerfeld factor at HSE06's harmonic mean mass. That analysis is by our own code. There is no spin–orbit coupling, dispersion term, vibrational entropy or narrowing of the gap by vibrations.", "lab_check": {"result": "This kind missed most of the marks that were set before it was compared with measurements. Only its levels passed. The figures are HSE06's, mostly for Si, Ge and GaN, and no gate oxide or silicon nitride was checked.", "levels": "Passed in HSE06 and DD-r²SCAN, and missed in the other two. 55 of 57 were found, and missed by 0.13 eV on average (10% of the gap), and by up to 0.67. DD-r²SCAN's missed by 0.13, HISS's by 0.18 and r²SCAN's by 0.28. Differences within a host missed by 0.14 eV, which is 90% of their mean size, though those over 0.2 eV had the right sign in 93% of pairs. The only three in oxides (Ga₂O₃ and ZnO) were all about 0.4 eV too shallow (34 to 71% of their depth). HSE06's gaps of GaN and AlN are 8% too narrow, and the other hybrids' 5 to 16% too wide. Oxides' gaps may be further off.", "relaxation_energies": "Missed. 20 were too large by 0.17 eV on average (53% of the measured mean), as an offset and not a factor, and the other hybrids' were larger still. In GaN about 0.07 eV of that comes from how the measured ones are defined. Changes within a host were good to 28%, and those over 0.1 eV had the right sign in 96% of pairs. Ten phonon energies were 37% too low, largely as they leave out the ions beyond the cell.", "light": "Missed. All 16 energies were too low, by 0.45 eV on average (17%; DD-r²SCAN's missed by 12% and HISS's by 11%) and by up to 1.3 in ZnO, though changes over 0.2 eV within a host all had the right sign. Ten widths in GaN were within 11% on average, but their order was unreliable.", "cross_sections": "Missed badly. 30 of 44 got a value. The 16 that release under three times their relaxation energy were off by a median factor of 10, and by up to 10⁵. The other 14 were off by a median factor of about 6,000, and by up to 10¹⁰ or more, nearly all too low, as were all 7 at attractive centres.", "barriers": "Missed. The cross-sections' own had a value for only 11, which missed by 0.02 eV on average, or as much as their size. Of the 16 classical barriers on the curves, 8 were under 0.1 eV, and the rest were 0.12 to 2.3 eV. So a high barrier or a small cross-section here doesn't show that the real capture is slow."}, "known_error": "A random sample, of 69 levels of 25 defects, was repeated in HSE06 in a cell about twice as large, at one k-point. In gaps over 2 eV the levels moved by 0.3% of the gap on average, the relaxation energies by 1.5% of their mean and the barriers by 5% of theirs. In narrower gaps those were 1.3%, 7% and 27%, the last mostly in a few cases. Cross-sections typically moved under twofold, but at worst by over 10⁵ (in Ge). By the later, fuller set of those repeats, about one in nine distances between the minima, and one in seven Huang–Rhys factors, moved by 10% or more. Searching 26 crossings in all coordinates changed their barriers by about 20% of their mean, and lowered 5 by over 0.1 eV. In a small cell, VASP's HSE06 repeated 172 sums of the two relaxation energies to 0.3% of their mean in the wider gaps, and to 0.5% in the narrower. In one more it ended in another electronic state, and was 55% higher. A barrier that rests on an extended curve is rough. Searching 61 defects again, with three times the random moves, found a lower state at 7 of their 183 stable charges (4%).", "definitions": "Q is the mass-weighted distance along the straight line from the higher charge's minimum (x = 0) to the lower's (x = 1). A charge's relaxation energy is its energy at the other's structure above its own minimum. Its phonon energy is from the cell's curvature along Q about that minimum, and its Huang–Rhys factor counts the phonons in its relaxation. A barrier on the curves is the least classical energy at which the two states meet, with the carrier at its band's edge. Tunnelling or a crossing off the line can make a real activation energy far lower, and a repulsive centre's field adds to it. Marcus's is (released − λ)²/4λ, for the mean relaxation energy λ, where the two are within twofold. A capture is inverted if it releases more than the final charge's relaxation energy. Light's energies are vertical ones, between the level and that band's edge. They're given where they lie in the gap and both charges keep the carrier on the defect, and don't show that it glows. A width is at half height, for a Gaussian. It takes one vibration along the line for all those in the cell, and so is narrower than they would give wherever soft and stiff ones both take part. A cross-section is for direct capture by many phonons alone, into one final structure, and is the coefficient over √(3kT/m), with the density-of-states mass. It leaves out capture through excited or hydrogen-like states, other vibrations, Auger capture and light, so a real one can be far larger. The carrier is taken to be in its band, though many oxides trap holes by themselves. A host's atom between the sites, with an empty site beside it, has sometimes just swung aside by about 1 Å, with its bonds whole. A small v is a vacancy.", "notes_with_values_in_HSE06_unless_they_name_another_method": ["In this host HSE06 traps a hole with no defect, about 0.35 eV from its band's edge. So a defect binds one only by as much as its level is deeper than that.", "Some of these results are doubtful; see the notes after them."], "band_gap_eV": {"HSE06": 5.62, "DD-r²SCAN": 6.33, "HISS": 6.49, "r²SCAN": 4.47}, "level_above_valence_band_eV": {"HSE06": 2.47, "DD-r²SCAN": 2.89, "HISS": 3.06, "r²SCAN": 1.73}, "distance_between_the_minima_u½Å": {"HSE06": 2.43, "DD-r²SCAN": 2.44, "HISS": 2.48, "r²SCAN": 2.37}, "longest_move_of_an_atom_Å": {"HSE06": 0.18, "DD-r²SCAN": 0.18, "HISS": 0.19, "r²SCAN": 0.18}, "part_of_each_relaxation_energy_from_ions_beyond_the_cell_eV": 0.29, "states": [{"charge": 2, "net_spin_μB": 1, "structure_in_HSE06": "One Al lies between the sites, with 4 O at 1.78 to 1.92 Å and 1 C at 2.11 Å. One C lies between the sites, with 1 O at 1.22 Å, 1 Al at 2.11 Å and 1 Hf at 2.54 Å. A 4-fold site of O is empty, 3.19 Å from the Al and 1.48 Å from the C. A 7-fold site of Zr is empty, 1.06 Å from the Al and 1.12 Å from the C. The two empty sites are 2.15 Å apart. Those two atoms are 2.11 Å apart.", "relaxation_energy_eV": {"HSE06": 1.22, "DD-r²SCAN": 1.26, "HISS": 1.37, "r²SCAN": 1.1}, "phonon_energy_meV": {"HSE06": 37, "DD-r²SCAN": 38, "HISS": 39, "r²SCAN": 36}, "Huang_Rhys_factor": {"HSE06": 29.0, "DD-r²SCAN": 29.0, "HISS": 31.0, "r²SCAN": 26.0}}, {"charge": 1, "net_spin_μB": 0, "structure_in_HSE06": "One Al lies 0.88 Å from a 7-fold site of Zr, with 4 O at 1.80 to 2.10 Å and 1 C at 2.01 Å. One C lies between the sites, with 1 O at 1.30 Å, 1 Al at 2.01 Å and 1 Hf at 2.37 Å. A 4-fold site of O is empty, 3.02 Å from the Al and 1.38 Å from the C. Those two atoms are 2.01 Å apart.", "relaxation_energy_eV": {"HSE06": 1.17, "DD-r²SCAN": 1.21, "HISS": 1.3, "r²SCAN": 1.07}, "phonon_energy_meV": {"HSE06": 36, "DD-r²SCAN": 36, "HISS": 38, "r²SCAN": 35}, "Huang_Rhys_factor": {"HSE06": 28.0, "DD-r²SCAN": 29.0, "HISS": 30.0, "r²SCAN": 26.0}}], "electron_capture": {"reaction": "Al_Zr–C_O(+2) + e⁻ → Al_Zr–C_O(+1)", "centre": "attractive", "energy_released_eV": {"HSE06": 3.15, "DD-r²SCAN": 3.44, "HISS": 3.43, "r²SCAN": 2.74}, "Marcus's_barrier_eV": {"HSE06": 0.8, "DD-r²SCAN": 0.98, "HISS": 0.83, "r²SCAN": 0.62}, "emitted_light_eV": {"HSE06": 1.98, "DD-r²SCAN": 2.23, "HISS": 2.14, "r²SCAN": 1.66}, "its_width_at_0_K_eV": {"HSE06": 0.54, "DD-r²SCAN": 0.55, "HISS": 0.57, "r²SCAN": 0.52}, "absorbed_light_that_frees_the_carrier_eV": {"HSE06": 4.37, "DD-r²SCAN": 4.7, "HISS": 4.8, "r²SCAN": 3.84}, "doubts_on_the_cross_section": "An attractive centre often captures much faster through its hydrogen-like states.", "direct_multiphonon_cross_section_at_300_K_cm²": {"HSE06": 3.7e-23, "DD-r²SCAN": "under 1e-24", "HISS": 8.4e-24, "r²SCAN": 2.9e-21}, "in_HSE06": {"coupling_eV_per_u½Å": 0.0077, "coupling_taken_at": "Al_Zr–C_O(+1)", "Sommerfeld_factor_at_300_K": 18.0, "coefficient_at_300_K_cm³_per_s": 3.2e-16, "cross_section_cm²": {"150 K": 5.1e-24, "450 K": 4.4e-22}, "its_activation_energy_near_300_K_eV": 0.13}}, "hole_capture": {"reaction": "Al_Zr–C_O(+1) + h⁺ → Al_Zr–C_O(+2)", "centre": "repulsive", "energy_released_eV": {"HSE06": 2.47, "DD-r²SCAN": 2.89, "HISS": 3.06, "r²SCAN": 1.73}, "Marcus's_barrier_eV": {"HSE06": 0.34, "DD-r²SCAN": 0.56, "HISS": 0.56, "r²SCAN": 0.09}, "emitted_light_eV": {"HSE06": 1.25, "DD-r²SCAN": 1.63, "HISS": 1.7, "r²SCAN": 0.63}, "its_width_at_0_K_eV": {"HSE06": 0.56, "DD-r²SCAN": 0.57, "HISS": 0.6}, "absorbed_light_that_frees_the_carrier_eV": {"HSE06": 3.64, "DD-r²SCAN": 4.1, "HISS": 4.36, "r²SCAN": 2.8}, "doubts_on_the_cross_section": "The coupling along the line is very weak, as it is where symmetry forbids it, so other vibrations, or a band just past the edge, may carry the capture. With the coupling at Al_Zr–C_O(+1) instead, HSE06 gives under 1e-24 cm².", "direct_multiphonon_cross_section_at_300_K_cm²": {"HSE06": 4.7e-22, "DD-r²SCAN": 4e-24, "HISS": 4.1e-24, "r²SCAN": 1.2e-19}, "its_range_among_the_hybrids_in_decades": 2.1, "in_HSE06": {"coupling_eV_per_u½Å": 0.002, "coupling_taken_at": "Al_Zr–C_O(+2)", "Sommerfeld_factor_at_300_K": 0.016, "coefficient_at_300_K_cm³_per_s": 3.5e-15, "cross_section_cm²": {"150 K": 2.9e-23, "450 K": 3.5e-21}, "its_activation_energy_near_300_K_eV": 0.12}}, "agreement_between_methods": {"the_level_lies": {"in the gap's lower half": "HSE06, DD-r²SCAN, HISS and r²SCAN"}, "the_lower_barrier_on_the_curves_is": {"the hole's": "HSE06, DD-r²SCAN, HISS and r²SCAN"}, "the_electron's_capture_is": {"inverted": "HSE06, DD-r²SCAN, HISS and r²SCAN"}, "the_hole's_capture_is": {"inverted": "HSE06, DD-r²SCAN, HISS and r²SCAN"}, "range_of_λ_among_the_hybrids_as_percent_of_its_mean": 11}, "atoms_in_HSE06": {"orbital_that_takes_the_carrier": "By Löwdin's projections at x = 0.5 and one k-point, which can make like atoms differ, it has 47% on C1 (mostly p), 13% on O1 (mostly p) and 12% on Hf2 (mostly d), and 2% on the half of the atoms that is furthest from the defect.", "bonds_and_near_distances_that_change_most_Å_from_+2_to_+1": ["O5–Al1 1.916 → 2.099", "Hf2–C1 2.536 → 2.369", "O8–Zr2 2.515 → 2.395", "Hf2–O1 2.261 → 2.145", "Al1–C1 2.110 → 2.007", "O1–C1 1.219 → 1.299"], "columns": "atom | place at x = 0, in Å from the defect's middle | move to x = 1, in Å | moments at x = 0 and 1, in μB | Bader charges likewise", "nearest_atoms": ["Al1 | 0.99 -0.75 0.96 | -0.13 0.08 -0.10 | 0.07 0.00 | 2.56 2.55", "C1 | -0.58 -0.19 -0.33 | -0.02 0.08 -0.07 | 0.45 0.00 | 0.50 -0.09", "O1 | -1.44 -1.05 -0.38 | -0.03 -0.03 -0.04 | 0.18 0.00 | -1.34 -1.32", "O2 | 1.73 0.75 1.56 | -0.01 0.00 0.00 | 0.01 0.00 | -1.51 -1.50", "O3 | 1.21 -1.93 -0.37 | 0.01 -0.02 0.00 | 0.03 0.00 | -1.48 -1.48", "O4 | -0.23 -1.26 2.18 | -0.01 0.01 0.01 | 0.02 0.00 | -1.50 -1.49", "O5 | 2.27 -1.74 1.98 | -0.01 -0.01 0.00 | 0.00 0.00 | -1.49 -1.46", "Hf1 | 0.79 2.19 -2.25 | -0.04 -0.04 0.02 | 0.02 0.00 | 2.76 2.76", "O6 | -1.01 1.20 1.58 | 0.00 0.02 0.01 | 0.00 0.00 | -1.33 -1.33", "O7 | -0.92 1.21 -3.30 | 0.01 0.01 -0.03 | 0.02 0.00 | -1.40 -1.41", "Hf2 | -2.10 -0.20 -2.37 | 0.06 0.02 0.09 | 0.09 0.00 | 2.71 2.67", "O8 | -3.15 0.89 -0.96 | -0.12 -0.03 0.02 | 0.01 0.00 | -1.40 -1.40", "Zr1 | -2.38 2.27 0.49 | 0.00 -0.04 -0.04 | 0.02 0.00 | 2.71 2.70", "O9 | 2.03 0.92 -1.06 | 0.01 -0.01 0.01 | 0.00 0.00 | -1.35 -1.35", "Zr2 | -4.95 -0.25 0.37 | -0.01 0.02 -0.02 | 0.00 0.00 | 2.75 2.75"]}, "curves_in_HSE06": {"columns": "x | Q in u½Å | the cell's energy in eV above its own minimum, of Al_Zr–C_O(+2) | of Al_Zr–C_O(+1). Brackets mark a point that the curve leaves out, as one charge's electrons are changing their state there or before it, and a dash one that wasn't obtained.", "points": ["-1.56 | -3.78 | 2.616 | (5.616)", "-1.16 | -2.82 | 1.412 | 4.052", "-0.77 | -1.87 | 0.609 | 2.746", "-0.38 | -0.93 | 0.146 | 1.681", "0.00 | 0.00 | 0.000 | 0.888", "0.25 | 0.61 | 0.060 | 0.502", "0.50 | 1.21 | 0.238 | 0.225", "0.75 | 1.82 | 0.530 | 0.057", "1.00 | 2.43 | 0.933 | 0.000", "1.40 | 3.39 | 1.783 | 0.144", "1.80 | 4.38 | 2.915 | 0.606", "2.22 | 5.38 | (4.056) | 1.408", "2.64 | 6.41 | – | 2.609"]}, "host_crystal": {"primitive_cell_Å": ["0.0000 5.0511 0.0000", "-0.0077 0.0000 5.0781", "5.2654 0.0000 -0.0080"], "supercell_matrix": [[-2, 1, -1], [1, -2, -1], [-1, -2, 1]], "nearest_image_Å": 12.5, "means_over_directions_in_r²SCAN": {"optical_permittivity": 4.88, "static_permittivity": 23.6, "mean_longitudinal_optical_phonon_meV": 83}, "masses_of_one_band_and_valley_in_HSE06": {"electron": {"density_of_states": 1.8, "harmonic_mean": 1.8}, "hole": {"density_of_states": 2.5, "harmonic_mean": 1.7}}}, "notes_on_the_results": {"notes_with_values_in_HSE06_unless_they_name_another_method": ["This Al_Zr–C_O(+2) lies 0.96 eV above the lowest that was found at that charge, which lies on site 1 of O's 4 kinds (1 Hf and 2 Zr at a mean 2.11 Å in the crystal). The level between the two charges' lowest states, which needs a change of site, is at 3.43 eV from the valence band's edge.", "In Al_Zr–C_O(+2), Al has left its site.", "In Al_Zr–C_O(+2), C has left its site.", "In Al_Zr–C_O(+1), C has left its site.", "Al_Zr–C_O(+1) is never the lowest charge (a negative U), by at least 0.03 eV: +2 and 0 are equal at 3.39 eV from the valence band's edge, though their lowest states and its own aren't all on one kind of site."]}, "run_times": ["HSE06 relaxation and search for lower electronic states in our DFT code, 4 runs (144 atoms): 30 to 36 s each on one H100.", "HSE06 in our DFT code: both charges' relaxations, the points of both curves, and the searches for lower electronic states (144 atoms): 315 s on one H100.", "HSE06 relaxation of the perfect supercell, and band edges in the primitive cell, in our DFT code (144 atoms): 24 s on one H200.", "HSE06 electron–phonon couplings with the band edges in our DFT code (144 atoms): 134 s on one H100.", "DD-r²SCAN in our DFT code: both charges' relaxations, the points of both curves, and the searches for lower electronic states (144 atoms): 320 s on one H100.", "DD-r²SCAN relaxation of the perfect supercell, and band edges in the primitive cell, in our DFT code (144 atoms): 24 s on one H200.", "HISS in our DFT code: both charges' relaxations, the points of both curves, and the searches for lower electronic states (144 atoms): 420 s on one H100.", "HISS relaxation of the perfect supercell, and band edges in the primitive cell, in our DFT code (144 atoms): 34 s on one H200.", "r²SCAN in our DFT code: both charges' relaxations, the points of both curves, and the searches for lower electronic states (144 atoms): 1,400 s on 32 vCPUs (AMD EPYC 9755).", "r²SCAN relaxation of the perfect supercell, and band edges in the primitive cell, in our DFT code (144 atoms): 17 s on 32 vCPUs (AMD EPYC)."]}